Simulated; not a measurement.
{"material": "CoAl(110) on TaN(11−20) (ε-TaN structure)", "family": "metal films on conducting carbides and nitrides", "design": {"metal": "CoAl(110)", "substrate": "epsilon-TaN(11-20)"}, "interface": "CoAl(110) on TaN(11−20) (ε-TaN structure)", "metal_structure": "caesium chloride", "model": "A clean film on a clean face, at 0 K. It is strained to a common cell with at least six of its atoms to a layer, and never to a smaller one or a multiple of that, even where the two lattices match, so it usually meets the face at many different sites. The work of adhesion is the work to part them, or twice the metal's surface energy if that is less. The contact angle follows from it by the Young–Dupré equation.", "method": "r²SCAN+rVV10 with PAW at 450 eV, in the DFT code. The learned potential PET-MAD searched for the face's reconstruction and the film's placing, and DFT relaxed the lowest that it found, with the ceramic's lower half held and the film's outer layers rigid. There is no dipole correction. Each material's crystal and surface energy, and an insulator's band edges, were calculated once beforehand, and aren't among this design's timed runs.", "check_against_measurements": {"summary": "The work of adhesion was compared with published wetting, mostly read at second hand (Samsonov 1980, Xiao 1996, Nicholas 1998, Frage 2002, and others). Nearly all is of liquid drops, whose works were divided by 0.78, the median ratio of the liquids' measured tensions to the calculated surface energies. Only six pairs on these crystals were scored, too few for a verdict. Changes between Ag, Cu, Co and Ni on TiN were 0.89 J/m² off, against 1.68 for predicting none. The one change of substrate was 2.7 J/m² off, against a single doubtful angle for Co on ZrN, so the least change is supported only for a change of metal. On TiN and TiC, Ag, Cu, Co and Sn came out 0.5 to 1.2 J/m² too high. Pairs that reacted in the laboratory or were disputed were left out, though some are allowed here, such as Co on TiC. The angle was not scored, and the height is unchecked. Those six are all on the rock salt structure. Two that were found later, Cu on Mo₂C and Ag on Ti₂SnC, were missed by 0.1 and 0.2 J/m². The second was calculated to wet fully, so its value is just twice silver's surface energy. The other structures are unchecked, as are films of Sb, Bi and compounds.", "properties": {"work of adhesion": {"bar": "missed, with an error in a change of 1.30 J/m² where at most 0.45 was allowed, on 4 independent changes where 8 were needed", "least_change_taken_as_resolved": "1.5 J/m²"}}}, "warnings": ["The film is perfectly ordered, and none of its elements is let gather at a face. Its contact angle is only formal."], "work_of_adhesion_J_per_m2": 2.51, "work_to_part_J_per_m2": 2.51, "work_to_part_before_sides_relax_J_per_m2": 3.18, "work_to_part_by_PET_MAD_J_per_m2": 2.02, "contact_angle_degrees": 93, "metal_surface_energy_J_per_m2": 2.67, "ceramic_surface_energy_mean_of_both_faces_J_per_m2": 2.79, "first_layer_above_highest_ceramic_atom_angstrom": 1.72, "first_layer_to_nearest_ceramic_atom": {"Al–Ta": {"least_angstrom": 2.82, "mean_angstrom": 2.89}, "Al–N": {"least_angstrom": 1.96, "mean_angstrom": 2.19}, "Co–Ta": {"least_angstrom": 2.67, "mean_angstrom": 2.8}, "Co–N": {"least_angstrom": 1.86, "mean_angstrom": 2.07}}, "in_the_top_angstrom_of_a_cell_of_the_bare_face": "3 N and 3 Ta", "area_angstrom2": 78.3, "film_principal_strains": [0.0611, -0.0611], "angle_as_laid_between_film_shortest_in_plane_bond_and_face_shortest_repeat_degrees": 14.5, "k_mesh": [3, 3, 1], "crystals": ["TaN is indexed in P-62m, with a = 5.189 Å, c = 2.904 Å, as DFT relaxed it. It started from the Crystallography Open Database's entry 2106407, which PET-MAD relaxed first.", "CoAl is indexed in Pm-3m, with a = 2.818 Å, as DFT relaxed it. It started from the Materials Project's entry mp-284, which PET-MAD relaxed first."], "structure_relaxed_by_PET_MAD": {"cell_angstrom": [[0.0, 8.713, 0.0], [-8.988, 0.0, 0.0], [0.0, 0.0, 27.974]], "elements": ["Ta", "Ta", "Ta", "Ta", "Ta", "Ta", "Ta", "Ta", "Ta", "N", "N", "N", "N", "N", "N", "N", "N", "N", "Ta", "Ta", "Ta", "Ta", "Ta", "Ta", "Ta", "Ta", "Ta", "N", "N", "N", "N", "N", "N", "N", "N", "N", "Ta", "Ta", "Ta", "Ta", "Ta", "Ta", "Ta", "Ta", "Ta", "N", "N", "N", "N", "N", "N", "N", "N", "N", "Ta", "Ta", "Ta", "Ta", "Ta", "Ta", "Ta", "Ta", "Ta", "N", "N", "N", "N", "N", "N", "N", "N", "N", "Al", "Al", "Al", "Al", "Al", "Al", "Al", "Co", "Co", "Co", "Co", "Co", "Co", "Co", "Al", "Al", "Al", "Al", "Al", "Al", "Al", "Co", "Co", "Co", "Co", "Co", "Co", "Co", "Al", "Al", "Al", "Al", "Al", "Al", "Al", "Co", "Co", "Co", "Co", "Co", "Co", "Co", "Al", "Al", "Al", "Al", "Al", "Al", "Al", "Co", "Co", "Co", "Co", "Co", "Co", "Co"], "positions_angstrom": [[-2.825, 1.452, 6.363], [-2.825, 4.356, 6.363], [-2.825, 7.26, 6.363], [-0.002, 0.0, 6.491], [-0.002, 2.905, 6.491], [-0.002, 5.809, 6.491], [-6.167, 1.452, 6.363], [-6.167, 4.356, 6.363], [-6.167, 7.26, 6.363], [-4.496, 8.713, 6.464], [-4.496, 2.904, 6.464], [-4.496, 5.808, 6.464], [-7.264, 8.712, 5.5], [-7.264, 2.904, 5.5], [-7.264, 5.808, 5.5], [-1.728, 0.0, 5.5], [-1.728, 2.904, 5.5], [-1.728, 5.809, 5.5], [-7.449, 1.452, 8.846], [-7.449, 4.356, 8.846], [-7.449, 7.26, 8.846], [-4.494, 8.713, 8.682], [-4.494, 2.904, 8.682], [-4.494, 5.808, 8.682], [-1.54, 1.452, 8.845], [-1.54, 4.356, 8.845], [-1.54, 7.26, 8.845], [-0.0, 8.712, 9.249], [-0.0, 2.904, 9.249], [-0.0, 5.808, 9.249], [-2.729, 0.0, 9.819], [-2.729, 2.904, 9.819], [-2.729, 5.808, 9.819], [-6.259, 0.0, 9.819], [-6.259, 2.904, 9.819], [-6.259, 5.808, 9.819], [-2.998, 1.451, 11.402], [-2.997, 4.358, 11.399], [-2.989, 7.265, 11.41], [-0.02, 0.001, 11.336], [-0.004, 2.9, 11.332], [-0.008, 5.809, 11.338], [-6.01, 1.454, 11.397], [-6.003, 4.357, 11.402], [-6.004, 7.264, 11.396], [-4.497, 0.012, 12.221], [-4.504, 2.898, 12.24], [-4.488, 5.812, 12.237], [-7.285, 0.002, 12.352], [-7.27, 2.896, 12.375], [-7.257, 5.812, 12.359], [-1.73, 0.004, 12.405], [-1.736, 2.889, 12.356], [-1.738, 5.814, 12.369], [-7.466, 1.434, 13.935], [-7.463, 4.357, 13.938], [-7.503, 7.268, 13.933], [-4.529, 1.463, 13.97], [-4.492, 4.382, 13.955], [-4.513, 7.272, 13.938], [-1.55, 1.472, 13.95], [-1.48, 4.327, 13.909], [-1.528, 7.242, 13.966], [-0.016, -0.053, 14.736], [-0.033, 2.869, 14.548], [-0.001, 5.754, 14.508], [-3.072, 0.05, 14.765], [-3.048, 2.914, 14.735], [-2.969, 5.799, 14.803], [-5.962, 0.003, 14.585], [-6.002, 3.006, 14.788], [-5.9, 5.841, 14.72], [-2.64, 12.756, 16.498], [-1.213, 9.004, 16.551], [-8.944, 14.066, 16.405], [-5.169, 11.4, 16.554], [-3.759, 7.972, 16.556], [-7.728, 10.281, 16.759], [-6.458, 15.218, 16.523], [-4.38, 14.334, 16.296], [-3.087, 10.334, 16.302], [-2.005, 15.185, 16.566], [-7.041, 12.69, 16.589], [-5.888, 8.969, 16.452], [-0.56, 11.646, 16.402], [-8.322, 7.816, 16.532], [-3.224, 14.616, 18.503], [-1.896, 10.924, 18.453], [-0.638, 7.137, 18.486], [-5.731, 13.411, 18.46], [-4.482, 9.648, 18.482], [-8.342, 12.163, 18.509], [-7.063, 8.382, 18.524], [-3.849, 12.103, 18.457], [-2.538, 8.45, 18.492], [-1.285, 13.38, 18.471], [-6.392, 10.89, 18.554], [-5.117, 7.189, 18.471], [-9.001, 9.641, 18.559], [-7.696, 14.616, 18.469], [-2.557, 12.758, 20.482], [-1.273, 9.024, 20.482], [-8.976, 14.003, 20.482], [-5.124, 11.513, 20.482], [-3.841, 7.779, 20.482], [-7.692, 10.269, 20.482], [-6.408, 15.247, 20.482], [-4.483, 14.003, 20.482], [-3.199, 10.269, 20.482], [-1.915, 15.247, 20.482], [-7.05, 12.758, 20.482], [-5.766, 9.024, 20.482], [-0.631, 11.513, 20.482], [-8.334, 7.779, 20.482], [-3.199, 14.625, 22.474], [-1.915, 10.891, 22.474], [-0.631, 7.157, 22.474], [-5.766, 13.38, 22.474], [-4.482, 9.646, 22.474], [-8.334, 12.136, 22.474], [-7.05, 8.402, 22.474], [-3.841, 12.136, 22.474], [-2.557, 8.402, 22.474], [-1.273, 13.38, 22.474], [-6.408, 10.891, 22.474], [-5.124, 7.157, 22.474], [-8.976, 9.646, 22.474], [-7.692, 14.625, 22.474]]}, "structure_relaxed_by_DFT": {"cell_angstrom": [[0.0, 8.713, 0.0], [-8.988, 0.0, 0.0], [0.0, 0.0, 27.974]], "elements": ["Ta", "Ta", "Ta", "Ta", "Ta", "Ta", "Ta", "Ta", "Ta", "N", "N", "N", "N", "N", "N", "N", "N", "N", "Ta", "Ta", "Ta", "Ta", "Ta", "Ta", "Ta", "Ta", "Ta", "N", "N", "N", "N", "N", "N", "N", "N", "N", "Ta", "Ta", "Ta", "Ta", "Ta", "Ta", "Ta", "Ta", "Ta", "N", "N", "N", "N", "N", "N", "N", "N", "N", "Ta", "Ta", "Ta", "Ta", "Ta", "Ta", "Ta", "Ta", "Ta", "N", "N", "N", "N", "N", "N", "N", "N", "N", "Al", "Al", "Al", "Al", "Al", "Al", "Al", "Co", "Co", "Co", "Co", "Co", "Co", "Co", "Al", "Al", "Al", "Al", "Al", "Al", "Al", "Co", "Co", "Co", "Co", "Co", "Co", "Co", "Al", "Al", "Al", "Al", "Al", "Al", "Al", "Co", "Co", "Co", "Co", "Co", "Co", "Co", "Al", "Al", "Al", "Al", "Al", "Al", "Al", "Co", "Co", "Co", "Co", "Co", "Co", "Co"], "positions_angstrom": [[-2.825, 1.452, 6.363], [-2.825, 4.356, 6.363], [-2.825, 7.26, 6.363], [-0.002, 0.0, 6.491], [-0.002, 2.905, 6.491], [-0.002, 5.809, 6.491], [-6.167, 1.452, 6.363], [-6.167, 4.356, 6.363], [-6.167, 7.26, 6.363], [-4.496, 8.713, 6.464], [-4.496, 2.904, 6.464], [-4.496, 5.808, 6.464], [-7.264, 8.712, 5.5], [-7.264, 2.904, 5.5], [-7.264, 5.808, 5.5], [-1.728, 0.0, 5.5], [-1.728, 2.904, 5.5], [-1.728, 5.809, 5.5], [-7.449, 1.452, 8.846], [-7.449, 4.356, 8.846], [-7.449, 7.26, 8.846], [-4.494, 8.713, 8.682], [-4.494, 2.904, 8.682], [-4.494, 5.808, 8.682], [-1.54, 1.452, 8.845], [-1.54, 4.356, 8.845], [-1.54, 7.26, 8.845], [-0.0, 8.712, 9.249], [-0.0, 2.904, 9.249], [-0.0, 5.808, 9.249], [-2.729, 0.0, 9.819], [-2.729, 2.904, 9.819], [-2.729, 5.808, 9.819], [-6.259, 0.0, 9.819], [-6.259, 2.904, 9.819], [-6.259, 5.808, 9.819], [-3.003, 1.448, 11.398], [-3.006, 4.354, 11.396], [-2.997, 7.263, 11.4], [-0.015, 0.0, 11.33], [0.0, 2.899, 11.326], [-0.004, 5.811, 11.33], [-6.003, 1.452, 11.4], [-5.992, 4.354, 11.404], [-5.994, 7.26, 11.392], [-4.499, 0.016, 12.196], [-4.503, 2.89, 12.218], [-4.493, 5.809, 12.206], [-7.27, 0.003, 12.353], [-7.252, 2.894, 12.37], [-7.244, 5.809, 12.346], [-1.745, -0.004, 12.378], [-1.746, 2.897, 12.338], [-1.751, 5.813, 12.35], [-7.454, 1.439, 13.946], [-7.464, 4.349, 13.934], [-7.496, 7.267, 13.917], [-4.512, 1.451, 13.949], [-4.486, 4.38, 13.937], [-4.521, 7.26, 13.916], [-1.537, 1.466, 13.925], [-1.498, 4.335, 13.895], [-1.536, 7.234, 13.956], [-0.012, -0.051, 14.667], [-0.035, 2.872, 14.504], [-0.005, 5.747, 14.453], [-3.051, -0.0, 14.703], [-3.021, 2.899, 14.696], [-3.004, 5.797, 14.718], [-5.959, 0.004, 14.564], [-5.981, 2.992, 14.752], [-5.932, 5.849, 14.67], [-2.594, 12.764, 16.525], [-1.192, 9.002, 16.539], [-8.908, 14.075, 16.374], [-5.134, 11.448, 16.537], [-3.695, 8.002, 16.506], [-7.697, 10.279, 16.763], [-6.425, 15.184, 16.486], [-4.288, 14.36, 16.285], [-3.042, 10.396, 16.278], [-1.926, 15.212, 16.557], [-7.074, 12.64, 16.543], [-5.853, 8.994, 16.401], [-0.546, 11.599, 16.366], [-8.265, 7.846, 16.486], [-3.185, 14.629, 18.481], [-1.875, 10.933, 18.437], [-0.605, 7.145, 18.454], [-5.708, 13.414, 18.412], [-4.448, 9.656, 18.447], [-8.315, 12.163, 18.492], [-7.027, 8.386, 18.497], [-3.823, 12.124, 18.471], [-2.51, 8.456, 18.481], [-1.25, 13.383, 18.463], [-6.355, 10.896, 18.534], [-5.076, 7.194, 18.425], [-8.979, 9.644, 18.536], [-7.661, 14.627, 18.452], [-2.528, 12.767, 20.461], [-1.244, 9.032, 20.461], [-8.948, 14.011, 20.461], [-5.096, 11.522, 20.461], [-3.812, 7.788, 20.461], [-7.664, 10.277, 20.461], [-6.38, 15.256, 20.461], [-4.454, 14.011, 20.461], [-3.17, 10.277, 20.461], [-1.886, 15.256, 20.461], [-7.022, 12.767, 20.461], [-5.738, 9.032, 20.461], [-0.602, 11.522, 20.461], [-8.306, 7.788, 20.461], [-3.17, 14.634, 22.454], [-1.886, 10.9, 22.454], [-0.602, 7.166, 22.454], [-5.738, 13.389, 22.454], [-4.454, 9.655, 22.454], [-8.306, 12.144, 22.454], [-7.022, 8.41, 22.454], [-3.812, 12.144, 22.454], [-2.528, 8.41, 22.454], [-1.244, 13.389, 22.454], [-6.38, 10.9, 22.454], [-5.096, 7.166, 22.454], [-8.948, 9.655, 22.454], [-7.664, 14.634, 22.454]]}, "run_times": ["search of a film's placings with PET-MAD (128 atoms): 97 s on 16 vCPUs (AMD EPYC).", "r²SCAN+rVV10 relaxation of a slab, 5 runs (56 to 128 atoms): 26 to 473 s each on 16 vCPUs (AMD EPYC, Intel Xeon)."]}